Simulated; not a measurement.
{"material": "amorphous Mg₂Nb₂O₇ on GaAs", "family": "amorphous insulators on silicon, germanium and other cubic channels", "design": {"channel": "GaAs", "host": "Nb", "guest": "Mg", "share": 0.5, "nitrogen": 0}, "what": "one cell of amorphous Mg₂Nb₂O₇", "formula": "Mg20Nb20O70", "method": "Quenched from the melt with the learned potential PET-MAD, which also gave the vibrations, and relaxed with its cell in r²SCAN (our DFT code). The gap with vibrations is from one snapshot, so its difference from the gap at rest is noisy. A gap is at Γ. It passes over one filled level for every 20 anions, and up to as many empty ones that are spread over fewer than ten atoms. The number of empty levels that are passed over is 1 in r²SCAN, 1 in HSE06, and in dielectric-dependent PBE0 1 at rest and 2 in the snapshot. So those four gaps may not all end on the same level. With 1 empty level passed over in each, and the same filled ones, the gaps would be 3.92, 5.00, 6.00 and 5.65 eV. Our DFT code is version 0.2.0, and VASP is version 6.6.1, in our patched build r10. PET-MAD gives forces in two ways, as the gradient of its energy and by a quicker direct prediction, which needn't agree with it. This cell was quenched with the gradient, and the glasses in the method's own check against measurements with the direct forces. The optical permittivity is from r²SCAN in VASP.", "check_against_measurements": {"summary": "This method failed its check, against internal photoemission from one group on 12 channels and photoemission from seven groups on silicon. Between channels, a change in the insulator's conduction edge over the channel's valence edge was 0.68 eV off (root mean square), where 0.5 was allowed and predicting no change gives 0.70. A change of insulator was 0.69 eV off for electrons, against 0.64, and 0.87 for holes, against 0.92. Without silica, both were about twice as far off as predicting no change. Against internal photoemission, the conduction edges of insulators other than silica lay 0.5 eV too low on silicon, on average, and 0.5 eV too high on germanium. Barriers for holes were 0.7 eV too high on average, and Al₂O₃'s and HfO₂'s on silicon 0.9 to 2.3 eV too high. Nine of the alloy channels weren't compared, SiGe among them. The channel's gap, which the barrier for electrons subtracts, is unchecked, as are the density, the permittivity and the bonds.", "properties": {}}, "caveats": ["By our own rule, a cell is partly crystallised if its cations' strongest Bragg peak is over half a perfect crystal's. Glassy ones have 0.15 to 0.4 of it, and some lie between.", "The hybrid's gaps of these glasses can miss those of real films by about 2 eV either way. Silica's is 9.9 eV against a measured 8.9 (Afanas'ev and Stesmans, 2000)."], "quench_ps": 15.0, "partly_crystallised": false, "density_g_cm3": 3.853, "optical_permittivity_zz": 3.641, "gap_ev": {"r2scan": 3.922, "hse06": 4.996, "dielectric_dependent_pbe0": 5.998, "dielectric_dependent_pbe0_with_vibrations": 5.831}, "cations": {"Mg": {"anions_around": 4.95, "median_bond_angstrom": 2.044}, "Nb": {"anions_around": 5.3, "median_bond_angstrom": 1.907}}, "largest_force_left_ev_angstrom": 0.043, "structure_from_learned_potential": {"lattice_angstrom": [[11.49, 0.0, 0.0], [0.0, 11.49, 0.0], [0.0, 0.0, 11.49]], "sites_fractional": [["Mg", 0.3348, 0.1606, 0.4295], ["O", 0.928, 0.564, 0.9053], ["O", 0.4205, 0.2719, 0.5367], ["Mg", 0.3316, 0.3513, 0.6719], ["O", 0.5063, 0.8, 0.9856], ["O", 0.9368, 0.054, 0.245], ["O", 0.5473, 0.9748, 0.1595], ["Nb", 0.6108, 0.4048, 0.8574], ["O", 0.7283, 0.7369, 0.4608], ["O", 0.0448, 0.5499, 0.2947], ["O", 0.4853, 0.1086, 0.3386], ["O", 0.9815, 0.703, 0.0914], ["O", 0.2543, 0.6727, 0.0285], ["O", 0.6326, 0.9376, 0.578], ["Nb", 0.524, 0.9732, 0.4633], ["Mg", 0.78, 0.0625, 0.5865], ["Nb", 0.1544, 0.2262, 0.8289], ["O", 0.0505, 0.3365, 0.8917], ["Mg", 0.3325, 0.8199, 0.9708], ["Nb", 0.4166, 0.0681, 0.1805], ["O", 0.1343, 0.4869, 0.0685], ["Mg", 0.9511, 0.8774, 0.1361], ["Mg", 0.6161, 0.286, 0.106], ["O", 0.3899, 0.7605, 0.8052], ["Nb", 0.6445, 0.5981, 0.0985], ["O", 0.5535, 0.5658, 0.8755], ["O", 0.6423, 0.7583, 0.1903], ["O", 0.5508, 0.5634, 0.356], ["O", 0.6563, 0.4054, 0.5201], ["Nb", 0.1183, 0.8184, 0.7752], ["Nb", 0.8733, 0.1195, 0.1071], ["O", 0.3578, 0.4195, 0.0068], ["O", 0.5752, 0.2571, 0.9278], ["O", 0.1242, 0.6637, 0.8445], ["Mg", 0.8331, 0.7078, 0.843], ["Mg", 0.0151, 0.8457, 0.5111], ["O", 0.7906, 0.9272, 0.086], ["Nb", 0.0628, 0.6109, 0.9876], ["O", 0.094, 0.9179, 0.6431], ["O", 0.2901, 0.5103, 0.2582], ["O", 0.6592, 0.1659, 0.4926], ["Nb", 0.3686, 0.6617, 0.6544], ["Mg", 0.0386, 0.1909, 0.2839], ["O", 0.9816, 0.0192, 0.0128], ["O", 0.9252, 0.1801, 0.5821], ["Mg", 0.9074, 0.6309, 0.246], ["Mg", 0.3781, 0.2549, 0.9627], ["Nb", 0.2224, 0.8935, 0.2682], ["Nb", 0.8927, 0.5667, 0.563], ["O", 0.7111, 0.6985, 0.986], ["Mg", 0.6777, 0.7705, 0.6195], ["O", 0.2797, 0.0538, 0.2895], ["O", 0.318, 0.7704, 0.2514], ["Nb", 0.552, 0.7246, 0.8413], ["Nb", 0.3227, 0.5427, 0.0982], ["Mg", 0.1737, 0.6152, 0.522], ["O", 0.8075, 0.6417, 0.6751], ["Nb", 0.5756, 0.2762, 0.5854], ["O", 0.1593, 0.1542, 0.4819], ["O", 0.1539, 0.303, 0.6717], ["O", 0.6483, 0.443, 0.0367], ["O", 0.0102, 0.3218, 0.3934], ["O", 0.4877, 0.8352, 0.4073], ["O", 0.6858, 0.7969, 0.7901], ["O", 0.6368, 0.3359, 0.282], ["O", 0.4492, 0.2078, 0.1128], ["O", 0.1687, 0.2954, 0.2334], ["O", 0.4799, 0.5954, 0.1263], ["O", 0.3753, 0.019, 0.5264], ["O", 0.1991, 0.8979, 0.8891], ["O", 0.0114, 0.673, 0.5273], ["O", 0.2063, 0.1872, 0.9924], ["Nb", 0.6727, 0.4696, 0.3641], ["O", 0.7567, 0.3944, 0.8061], ["O", 0.2112, 0.73, 0.6539], ["Nb", 0.1489, 0.4355, 0.3215], ["Nb", 0.0487, 0.2667, 0.5438], ["O", 0.183, 0.4471, 0.4787], ["O", 0.9563, 0.4362, 0.6339], ["O", 0.896, 0.7981, 0.286], ["O", 0.3247, 0.9704, 0.0828], ["O", 0.7215, 0.1619, 0.16], ["O", 0.8091, 0.1644, 0.9428], ["O", 0.5225, 0.3806, 0.721], ["O", 0.5353, 0.6839, 0.6635], ["O", 0.8708, 0.9335, 0.4991], ["O", 0.795, 0.0327, 0.7556], ["O", 0.7519, 0.5537, 0.2145], ["Mg", 0.926, 0.42, 0.8105], ["Mg", 0.6584, 0.156, 0.3191], ["O", 0.6748, 0.9811, 0.3488], ["O", 0.1184, 0.8967, 0.15], ["O", 0.6154, 0.1739, 0.7107], ["O", 0.3207, 0.2452, 0.8049], ["Mg", 0.4282, 0.6822, 0.3493], ["O", 0.3293, 0.5182, 0.697], ["Mg", 0.2054, 0.9935, 0.542], ["Mg", 0.1078, 0.3154, 0.0646], ["Nb", 0.6413, 0.8722, 0.075], ["Mg", 0.9363, 0.007, 0.8466], ["O", 0.3415, 0.6513, 0.4931], ["O", 0.1493, 0.8823, 0.4133], ["O", 0.0783, 0.0925, 0.8001], ["O", 0.8303, 0.5252, 0.4185], ["Mg", 0.1575, 0.0153, 0.0141], ["O", 0.9627, 0.2511, 0.1293], ["O", 0.9597, 0.8299, 0.8223], ["Nb", 0.687, 0.1108, 0.8515], ["Nb", 0.7821, 0.8624, 0.3827], ["O", 0.6154, 0.9965, 0.9324]]}, "structure_after_r2scan": {"lattice_angstrom": [[10.957, 0.317, 0.254], [0.317, 11.569, 0.115], [0.254, 0.115, 11.795]], "sites_fractional": [["Mg", 0.3437, 0.1719, 0.4412], ["O", 0.934, 0.5729, 0.8957], ["O", 0.43, 0.2779, 0.5377], ["Mg", 0.3356, 0.3545, 0.672], ["O", 0.4784, 0.803, 0.9771], ["O", 0.8764, 0.0898, 0.2646], ["O", 0.5322, 0.9644, 0.1595], ["Nb", 0.5898, 0.4128, 0.8553], ["O", 0.7596, 0.7282, 0.4816], ["O", 0.052, 0.5374, 0.2745], ["O", 0.4971, 0.1119, 0.3368], ["O", 0.9833, 0.6958, 0.0896], ["O", 0.2472, 0.6607, 0.049], ["O", 0.6602, 0.9318, 0.5671], ["Nb", 0.5396, 0.9792, 0.4627], ["Mg", 0.7946, 0.0601, 0.6], ["Nb", 0.1489, 0.2324, 0.826], ["O", 0.029, 0.3376, 0.8872], ["Mg", 0.3138, 0.8179, 0.0587], ["Nb", 0.4131, 0.0828, 0.1919], ["O", 0.1424, 0.4705, 0.0441], ["Mg", 0.9512, 0.8596, 0.1319], ["Mg", 0.6033, 0.2934, 0.1035], ["O", 0.3573, 0.78, 0.7638], ["Nb", 0.6488, 0.5934, 0.0916], ["O", 0.5366, 0.5807, 0.8666], ["O", 0.604, 0.7466, 0.1796], ["O", 0.5555, 0.5612, 0.3472], ["O", 0.6685, 0.3997, 0.5106], ["Nb", 0.1533, 0.8151, 0.7975], ["Nb", 0.8537, 0.1125, 0.1041], ["O", 0.3952, 0.4216, 0.9732], ["O", 0.5765, 0.2537, 0.9196], ["O", 0.1584, 0.6536, 0.8495], ["Mg", 0.8327, 0.7169, 0.8422], ["Mg", 0.064, 0.8256, 0.5527], ["O", 0.7819, 0.915, 0.0857], ["Nb", 0.0691, 0.6067, 0.98], ["O", 0.1272, 0.9255, 0.678], ["O", 0.2997, 0.4533, 0.2324], ["O", 0.6676, 0.1577, 0.4861], ["Nb", 0.3628, 0.6682, 0.618], ["Mg", 0.986, 0.2139, 0.276], ["O", 0.9854, 0.0076, 0.0351], ["O", 0.9232, 0.1889, 0.5976], ["Mg", 0.9062, 0.6283, 0.2457], ["Mg", 0.3799, 0.2524, 0.9563], ["Nb", 0.2232, 0.9148, 0.292], ["Nb", 0.8833, 0.5849, 0.547], ["O", 0.7155, 0.7023, 0.9895], ["Mg", 0.68, 0.7692, 0.629], ["O", 0.2799, 0.0731, 0.3114], ["O", 0.3272, 0.7949, 0.2349], ["Nb", 0.5115, 0.7375, 0.831], ["Nb", 0.3267, 0.5188, 0.0856], ["Mg", 0.1774, 0.5703, 0.5344], ["O", 0.8203, 0.6542, 0.6812], ["Nb", 0.5902, 0.2739, 0.5811], ["O", 0.1696, 0.1659, 0.5058], ["O", 0.1453, 0.3143, 0.6773], ["O", 0.645, 0.4436, 0.0277], ["O", 0.9941, 0.3212, 0.3976], ["O", 0.4898, 0.8465, 0.4137], ["O", 0.6589, 0.7985, 0.793], ["O", 0.6606, 0.3298, 0.2738], ["O", 0.4344, 0.2203, 0.1163], ["O", 0.1334, 0.2839, 0.2174], ["O", 0.4736, 0.5837, 0.1232], ["O", 0.3943, 0.0358, 0.5403], ["O", 0.2083, 0.8823, 0.9287], ["O", 0.0196, 0.6629, 0.5046], ["O", 0.2045, 0.2027, 0.9867], ["Nb", 0.6838, 0.4622, 0.3553], ["O", 0.7453, 0.4115, 0.8056], ["O", 0.187, 0.7202, 0.6397], ["Nb", 0.1465, 0.4136, 0.3097], ["Nb", 0.0437, 0.2783, 0.5471], ["O", 0.1832, 0.4182, 0.4645], ["O", 0.9504, 0.4481, 0.6168], ["O", 0.8878, 0.7928, 0.2848], ["O", 0.2991, 0.9949, 0.1124], ["O", 0.6862, 0.1461, 0.1375], ["O", 0.8163, 0.1433, 0.9353], ["O", 0.5193, 0.3789, 0.7177], ["O", 0.5297, 0.6854, 0.6497], ["O", 0.9103, 0.9264, 0.5091], ["O", 0.8008, 0.0139, 0.7635], ["O", 0.7601, 0.5462, 0.2004], ["Mg", 0.9202, 0.4394, 0.795], ["Mg", 0.6866, 0.1452, 0.3105], ["O", 0.6903, 0.969, 0.3479], ["O", 0.0892, 0.9074, 0.2155], ["O", 0.6391, 0.1728, 0.7042], ["O", 0.3227, 0.2466, 0.8016], ["Mg", 0.4555, 0.7083, 0.3233], ["O", 0.316, 0.5208, 0.6488], ["Mg", 0.2188, 0.009, 0.5637], ["Mg", 0.0804, 0.3143, 0.0551], ["Nb", 0.6294, 0.8639, 0.0666], ["Mg", 0.9417, 0.0007, 0.8635], ["O", 0.3403, 0.6624, 0.4651], ["O", 0.1809, 0.8958, 0.4452], ["O", 0.0894, 0.0882, 0.8308], ["O", 0.8343, 0.5305, 0.4028], ["Mg", 0.1631, 0.0353, 0.0007], ["O", 0.9277, 0.2511, 0.1144], ["O", 0.9802, 0.8241, 0.8411], ["Nb", 0.6842, 0.1052, 0.8526], ["Nb", 0.808, 0.8635, 0.4074], ["O", 0.6049, 0.9939, 0.934]]}, "run_times": ["r²SCAN and HSE06 on the channel's crystal in our DFT code (8 atoms): 46 s on 16 vCPUs (Intel Xeon).", "melt and quench of the insulator on the channel with PET-MAD, 10 runs (243 atoms): 512 to 2,111 s each on 16 vCPUs (AMD EPYC, Intel Xeon).", "r²SCAN relaxation of the stack in our DFT code, 10 runs (243 atoms): 251 to 1,042 s each on 16 vCPUs (AMD EPYC, Intel Xeon).", "melt, quench and vibrations of the glass with PET-MAD, on its energy's gradient, 6 runs (110 atoms): 4,148 to 4,518 s each on 4 vCPUs (AMD EPYC).", "r²SCAN relaxation of the glass in our DFT code, 6 runs (110 atoms): 170 to 470 s each on 16 vCPUs (AMD EPYC, Intel Xeon).", "levels of the glass in our DFT code, once with HSE06 and twice with dielectric-dependent PBE0, 6 runs (110 atoms): 297 to 519 s each on 16 vCPUs (AMD EPYC)."]}